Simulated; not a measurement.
{"formula": "Cs3Bi2I6Cl3", "space_group": "P-3m1", "property": "relaxed structure and ground state", "method": {"name": "r²SCAN+rVV10", "program": "dft", "spin_orbit_shift_from": {"band gap": "r²SCAN+rVV10+SOC", "formation energy": "r²SCAN+rVV10+SOC"}, "in_general": "The crystal is relaxed with density functional theory in a plane-wave PAW code, using r²SCAN+rVV10, with spin. That is r²SCAN, a meta-GGA functional, with the nonlocal rVV10 term for dispersion forces. DFT starts from a learned potential's guess (PET-MAD or PET-OMat) where that lies near the starting structure, and from the starting structure too where the guess goes far. A few collinear magnetic orders are tried wherever a moment survives, and the relaxation keeps the starting symmetry unless such an order lowers it. All this is at 0 K, for perfectly ordered crystals, without zero-point energy, spin–orbit coupling or a Hubbard U."}, "values": {"volume_Å3_per_atom": 41.66, "density_g_per_cm3": 4.8, "formation_energy_eV_per_atom": -1.324, "cohesive_energy_eV_per_atom": 2.76, "band_gap_eV": 2.26, "least_direct_gap_eV": 2.29, "formation_energy_with_spin_orbit_eV_per_atom": -1.275, "band_gap_with_spin_orbit_eV": 1.56, "magnetic_order": "none"}, "structure": {"cell": {"a": 8.231, "c": 9.941}, "sites": [["Cs", "1a", 0, 0, 0], ["Cs", "2d", "1/3", "2/3", 0.3148], ["Bi", "2d", "1/3", "2/3", 0.8353], ["I", "6i", 0.163, 0.837, 0.67], ["Cl", "3e", 0.5, 0, 0]], "relaxed_in": "r²SCAN+rVV10", "starting_structure": "a calculated one, made by putting other elements into a structure from the Materials Project or the Crystallography Open Database and relaxing it with the learned potential PET-OMat", "before_relaxation": {"space_group": "P-3m1", "cell": {"a": 8.418, "c": 10.367}, "sites": [["Cs", "1a", 0, 0, 0], ["Cs", "2d", "1/3", "2/3", 0.3162], ["Bi", "2d", "1/3", "2/3", 0.8423], ["I", "6i", 0.1659, 0.8341, 0.679], ["Cl", "3e", 0.5, 0, 0]]}}, "notes_on_the_results": {"notes": ["Relaxed Cs₃Bi₂I₆Cl₃: space group P-3m1, 14 atoms in the primitive cell, 41.66 Å³ per atom, 4.80 g/cm³", "Neighbours: Cs1 has 6 I at 4.02 Å and 6 Cl at 4.12 Å [CsI₆Cl₆ cuboctahedron]. Cs2 has 3 Cl at 3.93 Å and 9 I (6 at 4.12 and 3 at 4.29 Å) [CsCl₃I₉ cuboctahedron]. Bi has 3 Cl at 2.89 Å and 3 I at 2.93 Å. I has 1 Bi at 2.93 Å and 4 Cs (1 at 4.02, 2 at 4.12 and 1 at 4.29 Å). Cl has 2 Bi at 2.89 Å (180° apart) and 4 Cs (2 at 3.93 and 2 at 4.12 Å).", "Formation energy: −1.324 eV per atom, from bcc Cs (space group Im-3m), rhombohedral Bi (space group R-3m), solid I₂ (space group Cmce) and Cl₂ molecules.", "Magnetism: no moments survive from a start with parallel spins.", "Band gap (r²SCAN+rVV10): 2.26 eV, indirect, from a point near k = (0.12, 0.08, 0) to Γ. At their nearest, the two edges' k-points lie 0.15 Å⁻¹ apart. The least direct gap is 2.29 eV, at Γ. Here k is in the reciprocal axes of the conventional cell.", "Band gap in r²SCAN+rVV10, with spin–orbit coupling: 1.56 eV, against 2.26 eV without it. With it the least direct gap is 1.61 eV.", "In r²SCAN+rVV10 the coupling raises the formation energy by 0.049 eV per atom, to −1.275."]}, "run_times": {"this_calculation": ["The learned potential PET-MAD, first guess at the structure, which DFT may not use (14 atoms): 13 s on 4 vCPUs (Intel Xeon).", "r²SCAN+rVV10 single point, 2 runs (14 atoms, 18 k-points): 7 s and 16 s (spin-polarised) on 4 vCPUs (AMD EPYC).", "r²SCAN+rVV10 relaxation, 2 runs (14 atoms): 13 s (100 k-points, 2 steps) and 36 s (18 k-points, 7 steps) on 16 vCPUs (Intel Xeon).", "r²SCAN+rVV10 single point with band energies, 3 runs (14 atoms, 18 k-points): from 9 s (bands at 19 k-points) to 14 s (bands at 50 k-points) on 16 vCPUs (AMD EPYC), summing to 32 s.", "r²SCAN+rVV10+SOC single point with band energies, 2 runs (14 atoms, 18 k-points): 19 s (bands at 9 k-points) and 53 s (with a search for the band edges over many further k-points) on 16 vCPUs (AMD EPYC).", "Together these used 43 vCPU-minutes."]}}